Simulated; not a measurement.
{"formula": "MoNiB", "space_group": "I4/mcm", "property": "random alloy", "of": {"alloy": "(Mo1-xNix)2B", "x": 0.5}, "method": {"name": "r²SCAN on a special quasirandom cell of 48 atoms, at 0 K and without the entropy of mixing", "program": "The DFT code, and icet 4.0 for the arrangement", "known_error": "We have no test on such alloys, and in our tests on eight alloys of two metals, the mixing energy missed the measured or fitted one by 17 meV per atom on average, and by 48 in Cu–Au."}, "notes": ["Neither end member was found to have moments, and the cell was calculated without spin."], "structure": {"cell": {"a": 5.277, "c": 4.535}, "sites": [[{"Mo": 0.5, "Ni": 0.5}, "8h", 0.1698, 0.6698, 0], ["B", "4a", 0, 0, 0.25]], "relaxed_in": "r²SCAN", "starting_structure": "one between the relaxed Mo2B and Ni2B, both begun in the structure of Mo2B, which is a measured one from the Crystallography Open Database"}, "values": {"mixing_energy_meV_per_atom": 130.7, "interaction_parameter_eV_per_shared_site": 0.784, "formation_energy_eV_per_atom": -0.176, "density_g_per_cm3": 8.7, "volume_Å3_per_atom": 10.52, "volume_above_vegards_law_percent": 2.9}, "ground_state": {"method": "r²SCAN", "program": "dft", "energy_above_hull_meV_per_atom": 243}, "notes_on_the_results": {"notes": ["By a learned potential, Mo2B would distort in this structure and gain 10 meV per atom. Its energy and volume leave that out, while the alloy's cell was free to distort, so the mixing energy may be too low, and the departure from Vegard's law may be the distortion's.", "Among measured and predicted phases the hull is of Mo2NiB2 (Immm) and Ni, and lies 112 meV per atom below the end members in this structure, from which the mixing energy is taken.", "The mixing energy takes the end members on the cell's own k-points, and would be 130.9 meV per atom with them on their usual meshes. In our tests on small cells of metals, the k-points left errors of up to 4 meV per atom in the mixing energy.", "The structure is the supercell's average, in Mo2B's symmetry, and the atoms lie up to 0.34 Å from its sites. A learned potential took the relaxation's first steps, and DFT finished it.", "The formation energy is relative to ferromagnetic fcc Ni, bcc Mo and α-rhombohedral B.", "Another structure of this formula, one built by analogy with a form of MoCoB, in space group Pnma, lies 228 meV per atom below the crystal. That structure has a formation energy of −0.404 eV per atom and 10.2 Å³ per atom, and is listed with 12 atoms in its primitive cell. On its own mesh of k-points, that structure's gap is zero in r²SCAN."]}, "run_times": {"this_property": ["r²SCAN single point, 11 runs: from 4 s (6 atoms, 8×8×8 k-mesh, light settings) to 12 s (12 atoms, 256 k-points, spin-polarised, light settings) on 4 vCPUs (AMD EPYC), summing to 82 s.", "r²SCAN relaxation (6 atoms, 8×8×8 k-mesh, 5 steps): 7 s on 4 vCPUs (AMD EPYC).", "r²SCAN relaxation (6 atoms, 11×11×11 k-mesh, 4 steps): 6 s on 16 vCPUs (AMD EPYC).", "r²SCAN single point with band energies (6 atoms, 9×9×9 k-mesh, bands at 248 k-points): 8 s on 4 vCPUs (AMD EPYC).", "The learned potential PET-OMat, first guess at the structure, which DFT may not use (6 atoms): 38 s on 4 vCPUs (Intel Xeon).", "r²SCAN single point, 14 runs: from 5 s (6 atoms, 9×9×9 k-mesh, light settings) to 17 s (6 atoms, 9×9×9 k-mesh, spin-polarised, light settings) on 4 vCPUs (AMD EPYC), summing to 2.4 min.", "r²SCAN single point (48 atoms, 6×6×6 k-mesh): 2.2 min on 16 vCPUs (AMD EPYC).", "r²SCAN relaxation, 2 runs (6 atoms): 9 s (7×7×7 k-mesh, 6 steps) and 13 s (9×9×9 k-mesh, 9 steps) on 4 vCPUs (AMD EPYC).", "r²SCAN relaxation (48 atoms, 96 k-points, 8 steps): 3.2 min on 16 vCPUs (AMD EPYC).", "r²SCAN single point with band energies (6 atoms, 864 k-points, bands at 349 k-points): 13 s on 4 vCPUs (AMD EPYC).", "The learned potential PET-MAD, relaxations of the shaken end members, with the choice of their supercell (48 atoms): 32 s on 4 vCPUs (Intel Xeon).", "icet and the learned potential PET-MAD, search for a special quasirandom structure, and its relaxation to start DFT from (48 atoms): 44 s on 4 vCPUs (Intel Xeon).", "Together these used 1.9 vCPU-hours.", "Its runs, timed or not, include those on its pure end members."]}}